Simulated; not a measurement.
{"formula": "ZnRhF5", "space_group": "C2/c", "property": "surface energy and band edges", "of": {"face": "(1 1 0)", "termination": "Zn, with F at 0.86 Å beneath it as cut"}, "method": {"name": "r²SCAN on a slab, with HSE06 for the band edges that are marked so", "program": "dft", "known_error": "In our tests on ten faces, ionisation energies were on average 0.4 eV off in HSE06 and 0.8 in r²SCAN, and up to 1.1 and 1.7 too low (MgO), and seven faces' affinities 0.3 and 0.4 eV off on average, and up to 0.9 and 1.2; the surface energy is untested."}, "notes": ["The band edges are the crystal's own, and leave out the face's states in the gap.", "The cut isn't flat, but goes round some atoms.", "The slab is bare and stoichiometric. A learned potential (PET-OMat) chose its cut and starting positions, from which r²SCAN relaxed it, with its middle held. A reconstruction may have been missed.", "The remaining notes are on the crystal's structure and ground state.", "In our tests on compounds of Rh, Ir, Pd, Pt or Au with oxygen or a halogen, the gap in r²SCAN was typically 30 to 50% narrower than HSE06's, which may itself be too wide."], "caution": "Some of these results are doubtful; see the notes after them.", "structure": {"cell": {"a": 8.333, "b": 6.293, "c": 7.351, "beta": 114.21}, "sites": [["Zn", "4e", 0, 0.4811, 0.25], ["Rh", "4a", 0, 0, 0], ["F", "4e", 0, 0.1179, 0.25], ["F", "8f", -0.035, 0.3059, 0.5337], ["F", "8f", 0.2482, 0.5662, 0.8546]], "relaxed_in": "r²SCAN", "starting_structure": "a calculated one from the Alexandria database", "slab": {"atoms": 70, "thickness_A": 24.2, "surface_cell": {"a": 5.22, "b": 7.35, "gamma": 70.9}}}, "values": {"surface_energy_J_per_m2": 0.51, "ionisation_energy_eV": 7.76, "electron_affinity_eV": 6.39, "ionisation_energy_hse06_eV": 9.17, "electron_affinity_hse06_eV": 5.94, "gap_at_face_eV": 0.91, "filled_surface_states_above_valence_top_eV": 0.46, "tensile_surface_stress_averaged_over_directions_N_per_m": -0.6, "outer_atoms_move_out_from_slab_middle_A": {"Zn": -1.49}}, "ground_state": {"method": "r²SCAN", "program": "dft", "energy_above_hull_meV_per_atom": 71, "magnetic_order": "none"}, "notes_on_the_results": {"notes": ["Relaxing forms new Zn–F bonds of 2.07 Å in place of severed ones.", "It moves Zn atoms by up to 1.6 Å, so the values are of a face that has rearranged, and may no longer end as it was cut.", "The cut breaks 11.0 Zn–F (1.91 to 2.29 Å) bonds per nm², besides 11.0 Zn–F (2.48 Å) contacts, for the two new faces together.", "The remaining notes are on the crystal's structure and ground state.", "The crystal's relaxation moved far from the starting structure."]}, "run_times": {"this_property": ["The learned potential PET-OMat, first guess at the structure, which DFT may not use (14 atoms): 10 s on 4 vCPUs (AMD EPYC).", "The learned potential PET-OMat, screening and relaxations of candidate slabs, 3 runs (at most 128 atoms): from 3.6 min (1 face) to 17 min (16 faces) on 16 vCPUs (AMD EPYC), summing to 25 min.", "r²SCAN relaxation in a fixed cell, 7 runs (cell with vacuum): from 42 s (56 atoms, 6 k-points, 8 steps) to 6.6 min (140 atoms, 20 k-points, 6 steps) on 16 vCPUs (Intel Xeon), summing to 16 min.", "r²SCAN single point, 10 runs: from 24 s (42 atoms, 12 k-points, cell with vacuum) to 9.7 min (140 atoms, 48 k-points, cell with vacuum) on 16 vCPUs (Intel Xeon), summing to 20 min.", "r²SCAN single point, 2 runs: 36 s (14 atoms, 168 k-points) and 38 s (28 atoms, 48 k-points) on 4 vCPUs (Intel Xeon).", "r²SCAN single point with band energies, 3 runs (cell with vacuum): from 77 s (84 atoms, 12 k-points, bands at 20 k-points) to 13 min (140 atoms, 48 k-points, bands at 17 k-points) on 16 vCPUs (Intel Xeon), summing to 16 min.", "r²SCAN single point with band energies, 2 runs (14 atoms, bands at 1 k-point): 13 s (45 k-points) and 20 s (98 k-points) on 4 vCPUs (Intel Xeon).", "HSE06 single point with band energies (14 atoms, 98 k-points, bands at 2 k-points): 23 s on 16 vCPUs (Intel Xeon).", "HSE06 single point, 3 runs (cell with vacuum): from 2.2 min (56 atoms, 4 k-points) to 3.7 min (84 atoms, 6 k-points) on 16 vCPUs, summing to 9.6 min.", "Together these used 23 vCPU-hours.", "These runs were for 3 cuts of its faces together."]}}